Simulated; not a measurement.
{"formula": "ScN", "space_group": "Fm-3m", "property": "relaxed structure and ground state", "method": {"name": "RPBE", "program": "dft", "in_general": "The crystal is relaxed with density functional theory in a plane-wave PAW code, using RPBE, a GGA functional, with spin. DFT starts from a learned potential's guess (PET-MAD or PET-OMat) where that lies near the starting structure, and from the starting structure too where the guess goes far. A few collinear magnetic orders are tried wherever a moment survives, and the relaxation keeps the starting symmetry unless such an order lowers it. All this is at 0 K, for perfectly ordered crystals, without zero-point energy, spin–orbit coupling, a Hubbard U or long-range dispersion forces."}, "values": {"volume_Å3_per_atom": 11.74, "density_g_per_cm3": 4.17, "formation_energy_eV_per_atom": -1.719, "band_gap_eV": 0.07, "least_direct_gap_eV": 1.0, "magnetic_order": "none"}, "structure": {"cell": {"a": 4.545}, "sites": [["Sc", "4a", 0, 0, 0], ["N", "4b", 0.5, 0.5, 0.5]], "relaxed_in": "RPBE", "starting_structure": "a measured one from the Crystallography Open Database", "before_relaxation": {"space_group": "Fm-3m", "cell": {"a": 4.5}, "sites": [["Sc", "4a", 0, 0, 0], ["N", "4b", 0.5, 0.5, 0.5]]}}, "measured": ["Measured at an unlisted temperature: a = 4.500 Å (Schuster and Bauer, Journal of the Less-Common Metals 109, 345, 1985; COD 1539297). The relaxed volume is 3.0% larger."], "notes_on_the_results": {"notes": ["Relaxed ScN: space group Fm-3m, 2 atoms in the primitive cell, 11.74 Å³ per atom, 4.17 g/cm³", "Neighbours: Sc has 6 N at 2.27 Å and 12 Sc at 3.21 Å [ScN₆ octahedron]. N has 6 Sc at 2.27 Å.", "Formation energy: −1.719 eV per atom, from hcp Sc (space group P6_3/mmc, ferromagnetic in RPBE, unlike the real metal) and N₂ molecules.", "Magnetism: no moments. No lower state came from starting with parallel spins.", "Band gap (RPBE): 0.07 eV, indirect, from Γ to X. The least direct gap is 1.00 eV, at X."]}, "run_times": {"this_calculation": ["RPBE single point, 4 runs (2 atoms): from 2 s (7×7×7 k-mesh, spin-polarised) to 2 s (13×13×13 k-mesh, spin-polarised, light settings) on 4 vCPUs (AMD EPYC), summing to 8 s.", "RPBE relaxation, 2 runs (2 atoms): 3 s (16×16×16 k-mesh, 5 steps) and 4 s (21×21×21 k-mesh, 3 steps) on 4 vCPUs (AMD EPYC).", "RPBE single point with band energies, 2 runs (2 atoms, 12×12×12 k-mesh): 2 s (bands at 5 k-points) and 3 s (bands at 257 k-points) on 4 vCPUs (AMD EPYC).", "Together these used 80 vCPU-seconds."]}}